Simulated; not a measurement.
{"formula": "NiAuSn2", "space_group": "P-3m1", "property": "optical response and colour of a metal", "method": {"name": "r²SCAN", "program": "dft", "known_error": "In our tests on 21 metals, its reflectance near 633 nm missed the measured one by 4 percentage points in the median, but by 19 to 28 in copper, TiN and AuAl₂, and in an earlier test by 38 in VN."}, "notes": ["The spectrum is that of independent particles, without local fields or spin–orbit coupling. The free electrons' damping isn't calculated, but taken as 0.1 eV. The transitions between bands are smeared by 0.1 eV, and their lifetimes, which would smooth peaks and dips, are left out.", "A reflectance is a flat surface's at normal incidence, and the colour is that of its mirror reflection in daylight. They and ε are means over polarisations. The film is free-standing and has that mean ε, and the sunlight is AM1.5G. The sphere is far smaller than the wavelength, and a value for a range is a mean over photon energy. The dip is the lowest clear local minimum from 390 to 750 nm, and its place is only rough.", "r²SCAN puts the filled d bands of Au too high, so any transitions from them begin too low, in a true metal by some tenths of an eV.", "The lowest plasmon is taken as the first energy at which ε₁ rises through zero with an ε₂ under 2, or under 5 if that zero is sharp. The strongest peak of energy loss can lie far higher. Over 8 eV ε₁ often grazes zero, so the plasmon can be many eV wide, and another zero could have counted. Its energy hasn't been tested against measurement."], "structure": {"cell": {"a": 4.126, "c": 5.298}, "sites": [["Ni", "1a", 0, 0, 0], ["Au", "1b", 0, 0, 0.5], ["Sn", "2d", "1/3", "2/3", 0.21]], "relaxed_in": "r²SCAN", "starting_structure": "a calculated one from the Materials Project"}, "values": {"unscreened_plasma_energy_of_free_electrons_eV": 6.45, "least_unscreened_plasma_energy_over_polarisations_eV": 4.97, "polarisation_of_plasmon_and_onset": "across c", "lowest_plasmon_eV": 14.48, "interband_onset_eV": null, "reflectance_percent": {"450 nm": 59, "550 nm": 59, "633 nm": 60, "650 nm": 61}, "permittivity_at_633_nm": {"ε1": -6.4, "ε2": 20}, "dip_in_reflectance": {"wavelength_nm": 520, "reflectance_percent": 57}, "interband_ε2": {"0.5 eV": 52, "0.75 eV": 37, "1 eV": 38, "1.25 eV": 28, "1.5 eV": 22, "2 eV": 19, "3 eV": 18, "5 eV": 5.1}, "plasmonic_quality_−ε1/ε2_at_633_nm": 0.32, "colour_CIELAB": {"L*": 81, "a*": 2, "b*": -1, "C*": 2}, "sunlight_absorbed_by_an_opaque_piece_percent": 33, "daylight_through_a_10_nm_film_percent": 22, "width_of_hyperbolic_range_eV": 0.0, "absorption_of_a_small_sphere_in_water_um2_per_um3": {"400 to 700 nm": 13, "700 to 1350 nm": 4.1}, "mean_interband_ε2_from_800_to_2500_nm": 34}, "ground_state": {"method": "r²SCAN", "program": "dft", "energy_above_hull_meV_per_atom": 0, "magnetic_order": "none"}, "notes_on_the_results": {"notes": ["The free electrons' plasma energy is 6.45 eV (7.1 across c and 5.0 along c). The plasmon is given for light polarised across c, where the crystal conducts best. With the transitions between bands, the lowest plasmon lies at 14.48 eV, where that polarisation's ε₁ rises through zero and ε₂, with the free electrons' part, is 0.96.", "For light polarised across c, the ε₂ of the transitions between bands is already over 1 at 0.3 eV, the lowest energy that is looked at, so no onset is given. A clear window, in which it stays under 1 just above the plasmon, is looked for only where the plasmon lies under 5 eV.", "At 633 nm, depending on the polarisation, it reflects 63% across c and 56% along c, a contrast of 7 points.", "The absorption of a small sphere of it in water has no strong, clear peak between 0.5 and 5 eV, but rises to 104 μm² per μm³ by 5 eV. The sphere's plasmon needs ε₁ near −3.5 and a small ε₂.", "From 2.07 eV to 2.88 eV, ε₁ is negative for one polarisation and positive for another, and that is the widest of several such stretches. But to count as hyperbolic it has to be larger in size than ε₂ in both, and no such range is 0.05 eV wide. Within that stretch it comes nearest at 2.32 eV, where ε is −8.2 + 18i across c and 4.9 + 18i along c."]}, "run_times": {"this_property": ["r²SCAN single point with independent-particle optics (4 atoms, 864 k-points, 29 empty bands): 8.7 min on 4 vCPUs (AMD EPYC)."]}}